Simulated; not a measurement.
{"formula": "Ba3Zn5Sc2O11", "space_group": "F-43m", "property": "orbital make-up of the electronic states", "method": {"name": "r²SCAN, with Löwdin's projections of the states", "program": "our DFT code", "known_error": "In our tests on 61 crystals, our DFT code and VASP agreed within 0.05 eV on a centre and 1 point on a share nine times in ten, but another choice of orbitals often changes a share by 10 to 60% of itself, and typically moves a centre by 0.1 eV, or by 0.3 for an early metal's d and 0.7 for a metal's p."}, "notes": ["Our DFT code projects the states on free atoms' orbitals, made orthogonal by Löwdin's method, and our own script averages over energy, so counts and shares are approximate.", "A shell's centre is the mean energy of the middle 80% of its filled states, over all its element's atoms, and its marks are the means around their 10% and 90% points. Its count includes its share of the bonds, so a formally empty shell has one too.", "What a shell has below the lowest energy that is counted, as in the 2s bands of N, O and F, is left out, so its count can be short.", "In our tests against measurement (in arXiv:1505.05245 and arXiv:2007.11150), r²SCAN put the d states of Zn and Cd 1.6 to 3.2 eV too high.", "Energies are from the valence-band top, and states are counted down to −12 eV, or −17 for Ba 5p and Zn 3d. A shell may have gaps between its marks, so its centre is a mean and needn't be a level. Weight in a distant band can pull a mark far out, and the centre too.", "The shares of the highest filled and the lowest empty state are means over any states that are degenerate with them. Those within 0.3 eV can differ, since a flatter band nearby can outweigh that state.", "The empty d shell of Ba is projected on for the shares, and not for the counts.", "The d shells of Ba and Sc are wide enough to take in part of the neighbours' states, so their weight in the filled states can be too high.", "These states are calculated without spin–orbit coupling, which would split Ba 5p.", "The remaining notes are on the crystal's structure and ground state.", "The gap in r²SCAN is typically 20 to 30% too narrow, by our tests."], "caution": "Some of these results are doubtful; see the notes after them.", "values": {"filled_shells": {"Ba 5p": {"electrons_per_atom": 5.9, "centre_eV": -11.31, "lower_mark_eV": -11.7, "upper_mark_eV": -10.6}, "Zn 3d": {"electrons_per_atom": 9.9, "centre_eV": -4.65, "lower_mark_eV": -5.5, "upper_mark_eV": -2.1}, "Sc 3d": {"electrons_per_atom": 1.2, "centre_eV": -2.26, "lower_mark_eV": -4.5, "upper_mark_eV": -1.1}, "O 2p": {"electrons_per_atom": 5.3, "centre_eV": -2.11, "lower_mark_eV": -5.1, "upper_mark_eV": -0.6}}, "shares_within_0.3_eV_of_the_valence_band_top_percent": {"O 2p": 80, "Zn 3d": 18, "Sc 3d": 1, "the rest": 2}, "shares_within_0.3_eV_of_the_conduction_band_bottom_percent": {"O 2p": 17, "Ba 5d": 5, "Sc 3d": 1, "the rest": 77}, "shares_of_the_highest_filled_state_percent": {"O 2p": 81, "Zn 3d": 17, "the rest": 2}, "shares_of_the_lowest_empty_state_percent": {"O 2p": 13, "Ba 5d": 4, "the rest": 82}}, "structure": {"cell": {"a": 13.262}, "sites": [["Ba", "24f", 0.2065, 0, 0], ["Zn", "16e", 0.4163, 0.4163, 0.4163], ["Zn", "24g", 0.0804, 0.25, 0.25], ["Sc", "16e", 0.6662, 0.6662, 0.6662], ["O", "4a", 0, 0, 0], ["O", "4b", 0.5, 0.5, 0.5], ["O", "16e", 0.1578, 0.1578, 0.1578], ["O", "16e", 0.8272, 0.8272, 0.8272], ["O", "48h", 0.1656, 0.1656, 0.5055]], "relaxed_in": "r²SCAN", "starting_structure": "a guess, made by putting other elements into another crystal's structure, and relaxing or resizing it with learned potentials"}, "ground_state": {"method": "r²SCAN", "program": "our DFT code", "energy_above_hull_meV_per_atom": 0, "magnetic_order": "none"}, "notes_on_the_results": {"notes": ["The highest energy at which Ba 5p holds most of the states is −10.96 eV, and the next band begins 4.95 eV above that.", "The rest of the states lies in shells that aren't named, such as most elements' outer s, or in no orbital, as between the atoms. At the conduction-band bottom it is so large that the named shells are a poor description. Most metals' empty p shells aren't projected on, so their neighbours' counts and shares take in part of that weight."]}, "run_times": {"this_property": ["Our DFT code, r²SCAN single point with density of states, 2 runs (42 atoms, 4×4×4 k-mesh, 8×8×8 k-mesh for the density of states): 89 to 93 s each on 16 vCPUs (AMD EPYC).", "Of these, the runs added for the analysis of the shells (methods run: r²SCAN) used 24 vCPU-minutes.", "Of these, the runs added for the analysis of the band edges (methods run: r²SCAN) used 25 vCPU-minutes.", "A calculation may also rest on runs that weren't added for it."]}}